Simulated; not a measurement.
{"formula": "Pd5CuSb", "space_group": "P4/mmm", "property": "electric field gradients and quadrupole couplings", "method": {"name": "r²SCAN", "program": "dft", "known_error": "In our tests on 74 crystals, 83 quadrupole couplings of various elements lay typically 10% from the measured ones, and within 25% four times in five, though small ones can be far off."}, "notes": ["Spin–orbit coupling is left out, which can move the gradients at and beside Sb. In our tests it moved some heavy elements' by next to nothing, and Bi's in Bi₂Se₃ by over half."], "caution": "Some of these results are doubtful; see the notes after them.", "structure": {"cell": {"a": 3.968, "c": 7.234}, "sites": [["Pd", "1a", 0, 0, 0], ["Pd", "4i", 0, 0.5, 0.2587], ["Cu", "1c", 0.5, 0.5, 0], ["Sb", "1b", 0, 0, 0.5]], "relaxed_in": "r²SCAN", "starting_structure": "a guess, made by putting other elements into a known structure and scaling its cell"}, "values": {"sites": null}, "ground_state": {"method": "r²SCAN", "program": "dft", "energy_above_hull_meV_per_atom": 59, "magnetic_order": "none"}, "notes_on_the_results": {"notes": ["The gradients are for atoms at rest. Vzz is the tensor's principal value of largest size, in 10²¹ V/m², and η its asymmetry. C_Q is the size of eQVzz/h, for ⁶³Cu, which has spin 3/2 and Q = −220 mb (Stone, IAEA, INDC(NDS)-0833, 2021). A site's number counts its element's sites in the structure's order. None is given as a value, since a gradient at Cu didn't settle.", "The gradient at Cu didn't settle, since its Vzz of about +0.15 changes by 0.06 on a coarser mesh of k-points.", "Vzz at other sites: Pd1 −4.05, Pd2 +4.81, Sb −6.90.", "At another element's site that isn't called unsure, a coarser mesh of k-points may change the gradient by up to a quarter, or by 0.04 × 10²¹ V/m² where it is small."]}, "run_times": {"this_property": ["r²SCAN single point with electric field gradients (7 atoms, 3,468 k-points): 19 s on 16 vCPUs (Intel Xeon).", "r²SCAN single point with electric field gradients (7 atoms, 1,536 k-points): 40 s on 4 vCPUs (Intel Xeon).", "Together these used 7.7 vCPU-minutes."]}}